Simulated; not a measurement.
{"fragment": "MoOI2", "formula": "MoOI2", "face": "Mo(110)", "about": "Part of a network of reactions for the thermal atomic layer deposition of Mo on itself. The slab was cut from the crystal at rev-vdW-DF2's lattice (a = 3.149 Å), and is 6.7 Å thick, with its lowest 50% of atoms held. In rev-vdW-DF2's tests of this slab with Cl, CO and an adatom, a finer k-mesh than the energies' moved an energy of adsorption by up to 0.03 eV (1.5%), a wider cell (where the site was the same) by 0.02 eV (0.8%), and more held layers by 0.02 eV (0.9%), where the percentages are of those energies' mean size. ", "method": "Plane-wave PAW DFT. rev-vdW-DF2 made the structures and vibrations, from starts that learned potentials proposed, and r²SCAN+rVV10, optB88-vdW and RPBE are single points on those structures. optB88-vdW is close kin to rev-vdW-DF2, so their agreement shows little, and RPBE has no dispersion, so it binds large fragments too weakly. A star marks what is adsorbed. Each fragment is alone in its cell on a clean face, where a film that grows is crowded and rough. Energies are electronic, with no zero-point energy unless they say so. The slab is Mo64, with its lowest 32 atoms held, in a cell of 1.12 nm² by 22.5 Å, with a dipole correction. Its k-mesh is 2×2 shifted for structures and 3×3 for energies, which are extrapolated from a Gaussian smearing of 0.2 eV. Each energy had a search for lower electronic states. rev-vdW-DF2's also tested for a magnet, and the other methods have spin only where it found one. Free molecules and solids were relaxed in rev-vdW-DF2 too, in cells and meshes of their own, and each method has one cutoff for them and the slab. Atoms count as bonded within 1.22 times the sum of their covalent radii plus 0.1 Å, and hollows of different stacking aren't told apart. Wavenumbers are with the slab held still, so by the reduced mass the stretch of a bond to one of its atoms is too low, by up to about half where that atom is much the lighter.", "search": "The learned potential PET-MAD relaxed 112 starts, which were made by docking it at random sites. It then tried 64 changes to the lowest. Another learned potential relaxed 144 more starts. DFT relaxed 5 of the proposed structures.", "known_errors": ["Against 9 binding energies of H, O and small molecules on Ru, Rh and Ir, derived from measurements, the mean absolute error was 0.33 eV (29% of the mean size) in rev-vdW-DF2, 0.49 (43%) in r²SCAN+rVV10, 0.33 (29%) in optB88-vdW and 0.29 (25%) in RPBE. In rev-vdW-DF2, all of them were too strong. RPBE's error is mostly that of NH₃ and two alkanes, which it binds too weakly or not at all. In rev-vdW-DF2, 7 differences between them of over 0.2 eV (0.61 on average) were 25% off, and 100% had the right sign. So rev-vdW-DF2 missed our pass mark (0.2 eV and 25%, with differences under 50% off and 85% right in sign). Trends between faces are barely tested. No measured case had a halogen, a precursor or a large ligand, or was on Mo or a compound.", "In all 26 whole reactions that were checked against tabulated enthalpies (of metal halides, carbonyls and RuO₄), all four methods put the way from the gaseous precursor to the film too far uphill, by a mean 1.6 to 1.9 eV a molecule (47% to 57% of the mean size). Their spread doesn't show this error, and how it's shared among the steps is unknown.", "A random 75 early fragments were searched again, about three times as hard and from another seed. In rev-vdW-DF2 that found a state over 0.1 eV lower (3% of a mean formation energy) in 6 of them, by at most 0.8 eV. The larger ones among them had had about 50 to 65 starts on PET-MAD, where later ones have 112."], "first_starts_that_became_something_else_on_PET-MAD": {"MoOI* + I*": 76, "MoI2* + O*": 3, "MoI* + I* + O*": 2, "Mo* + 2 I* + O*": 2, "others": 1}, "adsorption_energy_eV": {"reaction": "MoOI2(g) → MoOI2*", "unpaired_electrons_in_the_gas": 2, "rev-vdW-DF2": -6.25, "r²SCAN+rVV10": -6.53, "optB88-vdW": -6.12, "RPBE": -4.19, "range": "2.34 eV, 41% of their mean size (0.41 eV without RPBE)", "signs": "agree"}, "formation_energy_eV": {"reaction": "Mo(solid) + 2 HI(g) + H2O(g) → MoOI2* + 2 H2(g)", "rev-vdW-DF2": -5.3, "r²SCAN+rVV10": -5.73, "optB88-vdW": -5.46, "RPBE": -3.76, "range": "1.97 eV, 39% of their mean size (0.43 eV without RPBE)", "signs": "agree"}, "desorption": {"about": "Whole, by detailed balance with an ideal gas, assuming that every collision sticks with no barrier, on 15 sites a nm². It may react sooner. The adsorbate's atoms vibrate harmonically on a rigid slab, with imaginary modes and those under 50 cm⁻¹ raised to that, which understates the entropy of what is loosely bound.", "°C": [200, 300, 400], "rev-vdW-DF2_zero_point_change_on_adsorbing_eV": 0.02, "free_energy_of_adsorption_at_10_Pa_eV": {"rev-vdW-DF2": [-4.71, -4.41, -4.1], "r²SCAN+rVV10": [-5.0, -4.69, -4.38], "optB88-vdW": [-4.58, -4.27, -3.97], "RPBE": [-2.65, -2.34, -2.04]}, "log10_rate_constant_per_s": {"rev-vdW-DF2": [-46.6, -35.2, -27.1], "r²SCAN+rVV10": [-49.6, -37.6, -29.3], "optB88-vdW": [-45.2, -34.0, -26.2], "RPBE": [-24.6, -17.0, -11.7], "range": [25.0, 20.6, 17.6], "range_without_RPBE": [4.4, 3.6, 3.1]}}, "in_rev-vdW-DF2": {"bonded": "Mo to 4 Mo; I to 3 Mo (×2); O to 3 Mo", "bonds_to_the_slab_Å": {"Mo1–Mo(s)": [2.37, 2.43, 2.78, 3.42], "I2–Mo(s)": [2.82, 2.88, 3.0], "I3–Mo(s)": [2.85, 2.91, 3.35], "O4–Mo(s)": [2.08, 2.14, 2.19]}, "own_bonds_Å": {"Mo1–I2": 3.27, "Mo1–I3": 2.81, "Mo1–O4": 2.22}, "bader_charge_e": -1.54, "bader_charges_e": {"Mo1": 0.41, "I2": -0.4, "I3": -0.42, "O4": -1.13}, "work_function_eV": {"clean": 4.84, "with_it": 4.24}, "d_band_centre_of_the_bonded_atoms_when_clean_eV": -0.21, "largest_move_of_a_slab_atom_Å": 0.19, "wavenumbers_cm-1": "41 55 65 66 103 107 131 156 230 311 367 409", "structure_Å": "Mo1 0.00 0.00 1.87; I2 0.31 3.21 2.39; I3 -2.73 -0.07 2.55; O4 2.15 -0.28 1.39; Mo(s) -1.78 -1.25 0.14; Mo(s) 0.87 -1.32 0.03; Mo(s) -0.13 1.45 0.00; Mo(s) 2.63 1.28 0.11; Mo(s) -1.07 4.02 0.06; Mo(s) 1.78 3.87 0.01; Mo(s) -4.66 -1.18 0.04; Mo(s) -2.92 1.40 0.05; Mo(s) 3.60 -1.28 0.08"}, "doubts": ["Some of these results are doubtful; see the notes after them."], "notes_on_the_results": {"doubts": ["In DFT 3 of its 5 starts didn't stay whole, and the lowest of those became MoOI* + I*, so this minimum may be a high and short-lived one, whose energy is no guide to how strongly the face binds it."]}, "run_times": ["a search for a fragment's poses with the learned potential PET-MAD (68 atoms): 349 s on 16 vCPUs (AMD EPYC).", "relaxations with a learned potential, and not DFT (68 atoms): 27 s on one shared H100.", "rev-vdW-DF2 relaxation of a slab, 6 runs (64 to 68 atoms): 29 to 253 s each on 16 vCPUs (AMD EPYC).", "rev-vdW-DF2 single point on a slab, with a search for lower electronic states, 3 runs (64 to 68 atoms): 19 to 362 s each on 16 vCPUs (AMD EPYC).", "r²SCAN+rVV10 single point on a slab, with a search for lower electronic states, 2 runs (64 to 68 atoms): 123 to 167 s each on 16 vCPUs (AMD EPYC).", "optB88-vdW single point on a slab, with a search for lower electronic states, 2 runs (64 to 68 atoms): 37 to 75 s each on 16 vCPUs (AMD EPYC).", "RPBE single point on a slab, with a search for lower electronic states, 2 runs (64 to 68 atoms): 32 to 48 s each on 16 vCPUs (AMD EPYC).", "rev-vdW-DF2 force constants of an adsorbate by finite differences in the DFT code (68 atoms): 401 s on 16 vCPUs (AMD EPYC)."]}